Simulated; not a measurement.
{"formula": "SrFe2OS2", "space_group": "Pmmn", "property": "infrared spectrum", "method": {"name": "r²SCAN, from the harmonic vibrations at Γ and the Born charges, with those charges from Berry phases, and with the electronic permittivity in HSE06", "program": "dft", "known_error": "In our tests of r²SCAN on 200 measured infrared and Raman lines of 41 crystals, half of the frequencies were within 1.6% and nine in ten within 7%, soft ones worst, but no intensity was compared with a measurement; none of those tests was on a magnet."}, "notes": ["In our tests HSE06's electronic permittivity was 5% below the measured one in MnO, and 7 to 25% below PBEsol+U's in four oxides.", "By symmetry, the optical modes are 6Ag + 2B1g + 4B2g + 6B3g, seen in Raman spectra alone; 5B1u + 5B2u + 3B3u, seen in infrared spectra alone; and 2Au, seen in neither.", "Only a few kinds of bond are examined in naming a mode's motion, so it may also stretch others.", "The magnetic order has less symmetry than the atoms, and the modes are averaged over its domains, so any splitting that it causes is left out.", "The lines are at their harmonic, transverse frequencies. Stability away from Γ wasn't calculated. Intensities are areas, averaged over directions and for a mole of the formula as it's written. A relative one has the largest as 100, and is null where symmetry forbids the line. Brackets give the direction of the field that is absorbed. Only the main shares of the kinetic energy are given.", "The remaining notes are on the crystal's structure and ground state.", "r²SCAN can choose the wrong magnetic order, or give one to a crystal that really has none."], "caution": "The crystal's structure or ground state is in some doubt; see the notes after the results.", "values": {"infrared_active_lines": 13, "strongest_line_cm-1": 587, "its_intensity_km_per_mol": 1302, "total_intensity_km_per_mol": 3041, "highest_polar_longitudinal_frequency_cm-1": 688, "lines": [{"frequency_cm-1": 84, "symmetry": "Au", "relative_intensity": null, "raman_active": false, "kinetic_energy": "Fe 68%, S 32%", "motion": "turns Fe₂O groups"}, {"frequency_cm-1": 84, "symmetry": "Ag", "relative_intensity": null, "raman_active": true, "kinetic_energy": "Sr 77%"}, {"frequency_cm-1": 94, "symmetry": "B2u (∥ b)", "relative_intensity": 0, "raman_active": false, "kinetic_energy": "Fe 58%, S 36%"}, {"frequency_cm-1": 99, "symmetry": "B2g", "relative_intensity": null, "raman_active": true, "kinetic_energy": "Sr 90%"}, {"frequency_cm-1": 100, "symmetry": "B3g", "relative_intensity": null, "raman_active": true, "kinetic_energy": "Fe 64%, S 23%", "motion": "shifts Fe₂O groups"}, {"frequency_cm-1": 119, "symmetry": "B2u (∥ b)", "relative_intensity": 3, "raman_active": false, "kinetic_energy": "Sr 61%, Fe 27%"}, {"frequency_cm-1": 123, "symmetry": "B3g", "relative_intensity": null, "raman_active": true, "kinetic_energy": "Sr 91%"}, {"frequency_cm-1": 124, "symmetry": "B3u (∥ a)", "relative_intensity": 2, "raman_active": false, "kinetic_energy": "Sr 62%, Fe 28%"}, {"frequency_cm-1": 125, "symmetry": "B1u (∥ c)", "relative_intensity": 13, "raman_active": false, "kinetic_energy": "Sr 51%, Fe 34%, S 15%"}, {"frequency_cm-1": 142, "symmetry": "Ag", "relative_intensity": null, "raman_active": true, "kinetic_energy": "Fe 69%, S 30%"}, {"frequency_cm-1": 144, "symmetry": "B2g", "relative_intensity": null, "raman_active": true, "kinetic_energy": "Fe 58%, S 35%", "motion": "shifts Fe₂O groups"}, {"frequency_cm-1": 155, "symmetry": "B1g", "relative_intensity": null, "raman_active": true, "kinetic_energy": "Fe 65%, S 35%", "motion": "turns Fe₂O groups"}, {"frequency_cm-1": 167, "symmetry": "B1u (∥ c)", "relative_intensity": 14, "raman_active": false, "kinetic_energy": "Fe 44%, S 29%, Sr 16%"}, {"frequency_cm-1": 175, "symmetry": "B3g", "relative_intensity": null, "raman_active": true, "kinetic_energy": "Fe 71%, S 24%", "motion": "turns Fe₂O groups"}, {"frequency_cm-1": 204, "symmetry": "Ag", "relative_intensity": null, "raman_active": true, "kinetic_energy": "Fe 51%, Sr 21%, O 18%", "motion": "bends Fe₂O groups"}, {"frequency_cm-1": 212, "symmetry": "B3g", "relative_intensity": null, "raman_active": true, "kinetic_energy": "S 65%, Fe 35%", "motion": "stretches Fe–S"}, {"frequency_cm-1": 234, "symmetry": "Ag", "relative_intensity": null, "raman_active": true, "kinetic_energy": "S 75%, Fe 24%", "motion": "stretches Fe–S"}, {"frequency_cm-1": 237, "symmetry": "B2u (∥ b)", "relative_intensity": 9, "raman_active": false, "kinetic_energy": "S 71%, Fe 26%"}, {"frequency_cm-1": 245, "symmetry": "B1u (∥ c)", "relative_intensity": 7, "raman_active": false, "kinetic_energy": "S 68%, O 16%"}, {"frequency_cm-1": 282, "symmetry": "Au", "relative_intensity": null, "raman_active": false, "kinetic_energy": "S 68%, Fe 32%", "motion": "stretches Fe–S"}, {"frequency_cm-1": 283, "symmetry": "B3u (∥ a)", "relative_intensity": 27, "raman_active": false, "kinetic_energy": "S 58%, Fe 32%", "motion": "stretches Fe–S"}, {"frequency_cm-1": 291, "symmetry": "B1g", "relative_intensity": null, "raman_active": true, "kinetic_energy": "S 65%, Fe 35%", "motion": "stretches Fe–S"}, {"frequency_cm-1": 293, "symmetry": "B3u (∥ a)", "relative_intensity": 8, "raman_active": false, "kinetic_energy": "O 84%", "motion": "turns Fe₂O groups"}, {"frequency_cm-1": 293, "symmetry": "B2g", "relative_intensity": null, "raman_active": true, "kinetic_energy": "S 46%, Fe 38%, O 15%", "motion": "stretches Fe–S"}, {"frequency_cm-1": 301, "symmetry": "B2g", "relative_intensity": null, "raman_active": true, "kinetic_energy": "O 75%, S 19%", "motion": "turns Fe₂O groups"}, {"frequency_cm-1": 308, "symmetry": "B2u (∥ b)", "relative_intensity": 0, "raman_active": false, "kinetic_energy": "S 61%, Fe 38%", "motion": "stretches Fe–S"}, {"frequency_cm-1": 320, "symmetry": "B1u (∥ c)", "relative_intensity": 13, "raman_active": false, "kinetic_energy": "S 63%, Fe 35%", "motion": "stretches Fe–S"}, {"frequency_cm-1": 321, "symmetry": "B3g", "relative_intensity": null, "raman_active": true, "kinetic_energy": "S 87%", "motion": "stretches Fe–S"}, {"frequency_cm-1": 332, "symmetry": "Ag", "relative_intensity": null, "raman_active": true, "kinetic_energy": "S 83%, Fe 16%", "motion": "stretches Fe–S"}, {"frequency_cm-1": 420, "symmetry": "B1u (∥ c)", "relative_intensity": 38, "raman_active": false, "kinetic_energy": "O 65%, Fe 33%", "motion": "stretches Fe–O symmetrically"}, {"frequency_cm-1": 429, "symmetry": "Ag", "relative_intensity": null, "raman_active": true, "kinetic_energy": "O 73%, Fe 26%", "motion": "stretches Fe–O symmetrically"}, {"frequency_cm-1": 587, "symmetry": "B2u (∥ b)", "relative_intensity": 100, "raman_active": false, "kinetic_energy": "O 89%", "motion": "stretches Fe–O antisymmetrically"}, {"frequency_cm-1": 644, "symmetry": "B3g", "relative_intensity": null, "raman_active": true, "kinetic_energy": "O 88%", "motion": "stretches Fe–O antisymmetrically"}]}, "structure": {"origin_choice": 2, "cell": {"a": 3.857, "b": 9.212, "c": 6.323}, "sites": [["Sr", "2a", 0.25, 0.25, 0.0017], ["Fe", "4e", 0.25, 0.5704, 0.3847], ["O", "2b", 0.25, 0.75, 0.2462], ["S", "4e", 0.25, 0.5481, 0.7469]], "relaxed_in": "r²SCAN", "starting_structure": "a calculated one from the Materials Project"}, "ground_state": {"method": "r²SCAN", "program": "dft", "energy_above_hull_meV_per_atom": 0, "magnetic_order": "antiferromagnetic"}, "notes_on_the_results": {"notes": ["The Born charges, as means over directions and each element's atoms, are 3.11 for Sr, 1.55 for Fe, −3.06 for O and −1.57 for S. A line's dipole needn't follow from the mean Born charges, since their principal values run from 2.35 to 4.39 for Sr, from 0.94 to 2.50 for Fe, from −4.33 to −1.82 for O and from −2.07 to −1.06 for S.", "The remaining notes are on the crystal's structure and ground state.", "In its magnetic order, a distortion strains the crystal by up to 1.0% and shifts atoms by up to 0.05 Å, which is averaged out in the structure that is given.", "Without a U, the gap in r²SCAN of a compound with moments on an open d shell can be several times too narrow."]}, "run_times": {"this_property": ["r²SCAN finite-difference Γ-point phonons with their ground state (24 atoms, 90 k-points, spin-polarised): 24 min on 16 vCPUs (AMD EPYC).", "r²SCAN single point with Berry-phase polarisation, 21 runs (24 atoms, 120 k-points, spin-polarised): 22 s to 2.3 min each on 16 vCPUs (AMD EPYC), summing to 35 min.", "HSE06 single point (24 atoms, 24 k-points, spin-polarised): 76 s on 16 vCPUs (AMD EPYC).", "HSE06 DFPT permittivity and Born charges with their ground state (24 atoms, 24 k-points, further k-points of its own for the field's response, spin-polarised): 14 min on 32 vCPUs (AMD EPYC).", "Together these used 24 vCPU-hours."]}}